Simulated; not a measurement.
{"formula": "MgPtSn2", "space_group": "P2_1/m", "property": "electric field gradients and quadrupole couplings", "method": {"name": "r²SCAN", "program": "dft", "known_error": "These runs use's own PAW data, which differ from the ground state's."}, "notes": ["The gradients are for atoms at rest. Vzz is the tensor's principal value of largest size. A coupling is the size of eQVzz/h, for the isotope's tabulated quadrupole moment Q (Stone, IAEA, INDC(NDS)-0833, 2021).", "Spin–orbit coupling is left out, which can move the gradients at and beside Pt and Sn. In our tests it moved some heavy elements' by next to nothing, and Bi's in Bi₂Se₃ by over half.", "We haven't compared a gradient at Pt with measurement, so the known error doesn't cover it.", "The remaining notes are on the crystal's structure and ground state.", "r²SCAN puts grey tin, the reference for Sn, about 0.1 eV per atom too far below white tin, the metal (against the real difference in Mehl et al., arXiv:2010.07168). So a metal's formation energy can be about 0.1 eV too high for each Sn atom, as our fit to measured intermetallics also finds, with a wide scatter. That changes its energy above the hull only where elemental Sn is a competing phase."], "caution": "Some of these results are doubtful; see the notes after them.", "values": {"sites": {"Mg": {"Vzz_1e21_V_per_m2": -1.97, "asymmetry": 0.98, "isotope": "25Mg", "quadrupole_coupling_size_MHz": 9.49, "highest_NQR_line_MHz": 2.52}, "Pt": {"Vzz_1e21_V_per_m2": 1.87, "asymmetry": 0.41, "Vzz_axis": "towards a neighbouring Mg"}, "Sn": {"Vzz_1e21_V_per_m2": 6.77, "asymmetry": 0.39}}}, "structure": {"cell": {"a": 4.159, "b": 8.26, "c": 5.305, "beta": 110}, "sites": [["Mg", "2e", 0.0669, 0.25, 0.1368], ["Pt", "2e", 0.7726, 0.25, 0.5599], ["Sn", "4f", 0.3474, 0.0472, 0.7191]], "relaxed_in": "r²SCAN", "starting_structure": "a calculated one from the Alexandria database"}, "ground_state": {"method": "r²SCAN", "program": "dft", "energy_above_hull_meV_per_atom": 138, "magnetic_order": "none"}, "notes_on_the_results": {"notes": ["At Pt, a coarser mesh of k-points changes the gradient by 12%.", "By Löwdin's projections in the DFT code, Pt's d orbitals hold 9.14 electrons, and dxy + dx²−y² − (dxz + dyz)/2 − dz² is −0.07, with z along the axis of Vzz. These counts move charge from anions to cations, so they compare only between sites with like neighbours, and to about 0.03 electron. A positive imbalance makes Vzz more positive, but uneven p orbitals, which aren't counted, often outweigh it.", "The gradient at Pt is what is left of large parts that cancel.", "At Mg and Sn, a coarser mesh of k-points may change the gradient by up to a quarter, or by 0.04 × 10²¹ V/m² where it is small.", "Where the asymmetry is near 1, Vzz's sign and axis say little."]}, "run_times": {"this_property": ["r²SCAN single point with electric field gradients (8 atoms, 2,310 k-points): 51 s on 16 vCPUs (Intel Xeon).", "r²SCAN single point with electric field gradients on a coarser k-mesh as a check (8 atoms, 1,080 k-points): 84 s on 4 vCPUs (Intel Xeon).", "r²SCAN single point (8 atoms, 504 k-points): 18 s on 16 vCPUs (Intel Xeon).", "Together these used 24 vCPU-minutes."]}}